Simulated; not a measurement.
{"material": "amorphous SiO₂/largely crystalline HfO₂ with an oxide layer of 50% La and 50% Mg", "family": "dipole layers between amorphous silica and largely crystalline hafnia", "design": {"dopant": "La", "codopant": "Mg", "share": 50}, "added_cations_1e14_per_cm2": {"La": 3.63, "Mg": 3.63}, "method": "Learned potentials made this structure. NEP89 quenched the two films, and PET-MAD relaxed them, and then, with every mass set to 25 u, melted the middle of the stack at 5000 K, held it at 3200 K for 4.5 ps, cooled it to 1400 K in 9 ps and then to 100 K, and relaxed it. r²SCAN at 500 eV (PAW, Γ point, dipole correction) then relaxed it for up to 12 steps, towards 0.12 eV/Å. Atoms tagged 0 stayed where the potentials put them, and those tagged 2 moved as one body. The undoped stacks' and crystalline oxides' values were calculated beforehand in the DFT code, with the same PAW files. A threshold shift is the vacuum step of a blank, which is the same stack with a layer of HfO₂, less this stack's.", "check_against_measurements": "This method missed its check: for six elements, differences between mean shifts were 0.32 V off, where 0.25 was allowed and predicting no change gives 0.44. That supports a large change's direction, and not its size. The other quantities are unchecked.", "limits": "There is no silicon channel, gate metal or fixed charge, and the layer was put at the interface by hand. The potentials have no explicit long-range electrostatics. PET-MAD's energies favour large dipoles more than r²SCAN's do, so it probably exaggerates differences between layers. The slab's free faces can set its gap. The melt's height is fixed by an assumed volume for each oxide, which the added thickness mostly repeats.", "note": "This is one small glass. Its step scatters from glass to glass by 0.6 to 1.2 V, depending on the layer, so only the mean of many is a prediction. A state's shares are as the DFT code divides it among the atoms, and another division would give other shares.", "zero_of_the_shifts": "The blank only adds HfO₂ to HfO₂, which should shift nothing, yet its vacuum step lies 0.26 ± 0.05 V from that of the stack with no layer, for an unknown cause. So the zero of these shifts is unsure by about that much, and those from the blank were mostly more negative than the measured ones.", "threshold_shift_of_all_cells_V": {"mean": -0.512, "standard_error": 0.077, "cells": 128, "mean_from_the_stack_with_no_layer": -0.247}, "r2SCAN": {"vacuum_step_hafnia_less_silica_eV": -0.01, "slab_gap_eV": 3.881, "highest_filled_state_shares": {"O": 0.95, "Si": 0.0, "Hf": 0.05, "Mg": 0.0, "La": 0.0}, "lowest_empty_state_shares": {"O": 0.63, "Si": 0.12, "Hf": 0.11, "Mg": 0.07, "La": 0.07}, "threshold_shift_V": -1.583, "largest_force_left_eV_per_angstrom": 0.107, "dopants": {"La": {"effective_coordination_number": 4.73, "oxygen_bond_angstrom": 2.39, "share_of_its_oxygens_on_Si": 0.24, "share_of_its_oxygens_on_Hf": 0.65}, "Mg": {"effective_coordination_number": 3.62, "oxygen_bond_angstrom": 1.974, "share_of_its_oxygens_on_Si": 0.54, "share_of_its_oxygens_on_Hf": 0.38}}, "Si_O_Si_bridges": 45, "oxygens_on_one_Si": 6, "O_O_bonds": 0}, "structure_from_the_learned_potentials": {"cell_angstrom": [10.5, 10.5, 29.0], "elements": "O O O Si O O Si O O Si Si Si O O Si Si O Si O Si O Si Si Si O O Si O Si O O O Si Si O O Si O O Si O O Si O O O O O O O O O O Si O Si Si O O Si O O O O O O O O Si O O O O O O O Hf Hf Hf Hf Hf Hf O Hf O Hf O O O O Hf O Hf O O O Hf O O Hf O O O O O O Hf Hf O O O O Hf Hf O O O O O O O O O O Hf O O O O O Hf Hf Hf Hf O Hf O Hf O O O O O Hf O Mg La O Mg O O Mg La La O O O Mg O La O O", "tags": "100100001000001110111101111100100010100001000010111100110001100001110101211222212111111212221122221122111111212121212111212221212211222212121221111111111111111111", "positions_angstrom": [[5.762, 10.105, 12.297], [1.394, 6.51, 7.515], [8.62, 4.161, 5.258], [0.6, 6.39, 10.975], [8.257, 10.079, 8.797], [5.277, 7.773, 5.729], [3.845, 8.242, 6.297], [9.301, 0.424, 6.696], [4.94, 8.471, 10.166], [4.896, 7.31, 9.008], [1.675, 0.043, 8.883], [8.517, 4.153, 8.385], [9.757, 8.275, 7.429], [2.667, 0.768, 7.846], [8.383, 10.086, 10.403], [6.972, 2.36, 11.12], [5.66, 2.471, 12.076], [6.628, 7.547, 6.583], [4.426, 5.91, 9.757], [2.517, 10.434, 11.981], [4.12, 1.942, 9.996], [7.435, 7.706, 12.234], [4.367, 3.67, 6.3], [4.98, 8.84, 11.77], [9.872, 10.312, 10.988], [10.174, 5.013, 11.434], [8.558, 4.888, 11.24], [9.22, 0.524, 13.479], [2.022, 5.938, 6.132], [6.277, 7.185, 8.15], [7.848, 8.657, 10.974], [3.202, 4.806, 6.166], [3.911, 0.792, 6.835], [8.727, 9.536, 7.347], [6.514, 2.721, 9.608], [3.847, 7.892, 7.901], [10.315, 0.746, 12.259], [3.892, 2.138, 5.877], [4.679, 3.568, 7.89], [0.535, 7.675, 8.235], [0.061, 2.708, 6.426], [8.004, 3.459, 11.742], [7.195, 4.681, 5.928], [7.486, 8.92, 6.515], [1.434, 8.998, 8.479], [0.747, 5.16, 5.415], [8.029, 8.325, 13.604], [3.81, 9.864, 6.055], [10.496, 7.098, 9.658], [7.632, 0.89, 11.079], [3.694, 6.268, 12.344], [3.25, 1.335, 12.402], [7.202, 4.192, 7.466], [10.064, 4.243, 6.077], [8.012, 6.177, 12.057], [3.476, 5.468, 11.031], [5.148, 2.332, 8.818], [7.341, 6.294, 5.867], [0.371, 0.977, 8.682], [4.127, 2.378, 11.546], [2.152, 0.043, 10.421], [2.702, 7.331, 5.543], [9.688, 4.899, 7.528], [8.979, 2.593, 8.502], [5.714, 4.137, 5.45], [0.664, 7.251, 12.282], [1.915, 5.538, 10.534], [8.22, 5.018, 9.694], [9.943, 1.676, 7.55], [3.398, 9.097, 12.264], [5.21, 1.019, 7.831], [5.835, 7.57, 12.396], [10.031, 0.902, 23.742], [5.181, 9.752, 17.71], [9.805, 7.445, 19.352], [1.282, 3.295, 21.727], [3.034, 4.712, 22.208], [1.282, 2.05, 23.314], [8.288, 7.294, 23.318], [10.273, 5.727, 18.474], [6.534, 4.713, 22.207], [6.675, 0.675, 17.254], [9.851, 3.271, 15.264], [8.086, 8.582, 19.557], [1.306, 9.755, 18.023], [4.955, 8.7, 19.539], [8.175, 10.22, 18.157], [8.293, 8.544, 21.735], [10.185, 5.444, 16.434], [1.284, 5.823, 21.927], [10.035, 9.958, 22.22], [1.285, 8.544, 21.734], [1.345, 3.182, 19.651], [0.082, 2.059, 18.648], [10.038, 8.591, 23.697], [3.033, 8.593, 23.69], [8.283, 2.047, 23.312], [3.031, 3.345, 23.683], [6.343, 4.442, 20.118], [6.442, 5.899, 18.739], [10.032, 3.343, 23.688], [4.782, 0.574, 21.924], [10.34, 4.589, 20.072], [1.414, 4.337, 17.968], [6.517, 9.854, 20.113], [4.596, 7.05, 18.406], [3.167, 5.624, 18.007], [1.288, 3.955, 15.794], [4.785, 5.827, 21.919], [2.988, 2.015, 19.386], [6.531, 3.344, 23.678], [10.03, 9.82, 20.018], [3.031, 9.961, 22.217], [8.394, 4.255, 16.319], [3.038, 6.15, 23.736], [3.101, 4.544, 19.968], [8.285, 0.571, 21.928], [0.547, 7.966, 14.94], [1.666, 6.847, 18.698], [5.362, 1.849, 18.228], [3.033, 0.904, 23.739], [4.937, 4.561, 17.995], [1.281, 0.572, 21.93], [4.78, 3.3, 21.724], [6.533, 9.962, 22.216], [10.107, 0.315, 16.102], [6.535, 6.15, 23.735], [7.581, 5.627, 15.239], [8.289, 3.295, 21.726], [8.286, 5.824, 21.924], [10.11, 0.31, 18.059], [4.764, 3.226, 19.555], [4.782, 2.05, 23.308], [4.786, 7.297, 23.314], [10.034, 6.148, 23.74], [10.035, 4.71, 22.212], [7.368, 7.604, 17.862], [1.285, 7.295, 23.319], [2.29, 2.294, 16.073], [6.536, 8.592, 23.688], [3.085, 9.398, 19.992], [4.784, 8.549, 21.732], [6.531, 0.904, 23.737], [1.192, 8.554, 19.621], [4.286, 8.104, 15.299], [7.281, 10.275, 13.47], [9.775, 6.393, 14.172], [6.895, 10.436, 15.394], [1.24, 3.813, 12.242], [2.75, 5.473, 16.101], [8.265, 5.039, 18.166], [8.97, 1.551, 15.201], [2.668, 7.078, 14.212], [6.32, 7.998, 15.732], [3.389, 3.84, 11.535], [6.528, 7.284, 20.164], [0.304, 2.2, 11.965], [0.079, 9.744, 14.599], [7.65, 2.34, 16.501], [3.172, 0.745, 17.474], [1.138, 10.364, 12.891], [1.292, 4.768, 13.933]]}, "structure_after_r2SCAN": {"cell_angstrom": [10.5, 10.5, 29.0], "elements": "O O O Si O O Si O O Si Si Si O O Si Si O Si O Si O Si Si Si O O Si O Si O O O Si Si O O Si O O Si O O Si O O O O O O O O O O Si O Si Si O O Si O O O O O O O O Si O O O O O O O Hf Hf Hf Hf Hf Hf O Hf O Hf O O O O Hf O Hf O O O Hf O O Hf O O O O O O Hf Hf O O O O Hf Hf O O O O O O O O O O Hf O O O O O Hf Hf Hf Hf O Hf O Hf O O O O O Hf O Mg La O Mg O O Mg La La O O O Mg O La O O", "tags": "100100001000001110111101111100100010100001000010111100110001100001110101211222212111111212221122221122111111212121212111212221212211222212121221111111111111111111", "positions_angstrom": [[5.855, 10.068, 12.309], [1.394, 6.51, 7.515], [8.62, 4.161, 5.258], [0.634, 6.377, 10.959], [8.257, 10.079, 8.797], [5.277, 7.773, 5.729], [3.845, 8.242, 6.297], [9.301, 0.424, 6.696], [4.959, 8.474, 10.155], [4.896, 7.31, 9.008], [1.675, 0.043, 8.883], [8.517, 4.153, 8.385], [9.757, 8.275, 7.429], [2.667, 0.768, 7.846], [8.418, 10.077, 10.405], [7.0, 2.351, 11.104], [5.689, 2.468, 12.057], [6.628, 7.547, 6.583], [4.442, 5.899, 9.719], [2.572, 10.443, 11.961], [4.113, 1.976, 9.991], [7.496, 7.699, 12.241], [4.367, 3.67, 6.3], [5.041, 8.822, 11.768], [9.914, 10.306, 10.974], [10.218, 4.994, 11.419], [8.599, 4.884, 11.24], [9.298, 0.536, 13.469], [2.022, 5.938, 6.132], [6.277, 7.185, 8.15], [7.916, 8.638, 10.969], [3.202, 4.806, 6.166], [3.911, 0.792, 6.835], [8.727, 9.536, 7.347], [6.525, 2.709, 9.593], [3.847, 7.892, 7.901], [10.37, 0.745, 12.237], [3.892, 2.138, 5.877], [4.679, 3.568, 7.89], [0.535, 7.675, 8.235], [0.061, 2.708, 6.426], [8.03, 3.454, 11.724], [7.195, 4.681, 5.928], [7.486, 8.92, 6.515], [1.434, 8.998, 8.479], [0.747, 5.16, 5.415], [8.078, 8.316, 13.614], [3.81, 9.864, 6.055], [10.503, 7.081, 9.648], [7.669, 0.89, 11.058], [3.721, 6.349, 12.264], [3.29, 1.349, 12.393], [7.202, 4.192, 7.466], [10.064, 4.243, 6.077], [8.08, 6.169, 12.071], [3.494, 5.482, 11.003], [5.148, 2.332, 8.818], [7.341, 6.294, 5.867], [0.371, 0.977, 8.682], [4.153, 2.405, 11.544], [2.19, 0.046, 10.405], [2.702, 7.331, 5.543], [9.688, 4.899, 7.528], [8.979, 2.593, 8.502], [5.714, 4.137, 5.45], [0.718, 7.254, 12.252], [1.943, 5.536, 10.484], [8.237, 5.017, 9.695], [9.943, 1.676, 7.55], [3.465, 9.124, 12.251], [5.21, 1.019, 7.831], [5.9, 7.535, 12.345], [10.361, 0.99, 23.714], [5.474, 9.783, 17.675], [10.141, 7.532, 19.321], [1.612, 3.383, 21.699], [3.364, 4.8, 22.18], [1.612, 2.138, 23.286], [8.618, 7.382, 23.29], [10.591, 5.812, 18.455], [6.864, 4.801, 22.179], [6.97, 0.718, 17.316], [10.079, 3.296, 15.263], [8.419, 8.654, 19.536], [1.622, 9.833, 17.981], [5.276, 8.746, 19.529], [8.506, 10.297, 18.173], [8.623, 8.632, 21.707], [10.447, 5.465, 16.425], [1.614, 5.911, 21.899], [10.365, 10.046, 22.192], [1.615, 8.632, 21.706], [1.661, 3.271, 19.63], [0.413, 2.13, 18.631], [10.368, 8.679, 23.669], [3.363, 8.68, 23.662], [8.613, 2.135, 23.284], [3.362, 3.433, 23.655], [6.656, 4.516, 20.094], [6.755, 5.961, 18.724], [10.362, 3.431, 23.66], [5.113, 0.662, 21.896], [10.67, 4.685, 20.048], [1.718, 4.412, 17.938], [6.821, 9.926, 20.07], [4.929, 7.125, 18.312], [3.473, 5.685, 17.965], [1.531, 3.992, 15.783], [5.115, 5.915, 21.891], [3.3, 2.111, 19.378], [6.861, 3.432, 23.65], [10.372, 9.904, 19.985], [3.361, 10.049, 22.189], [8.66, 4.275, 16.381], [3.368, 6.238, 23.708], [3.415, 4.642, 19.931], [8.615, 0.658, 21.9], [0.693, 7.992, 14.934], [1.992, 6.937, 18.638], [5.666, 1.898, 18.261], [3.363, 0.992, 23.711], [5.245, 4.618, 17.972], [1.611, 0.66, 21.902], [5.111, 3.388, 21.696], [6.863, 10.049, 22.188], [10.346, 0.382, 16.074], [6.865, 6.238, 23.707], [7.802, 5.625, 15.317], [8.619, 3.383, 21.698], [8.616, 5.911, 21.896], [10.428, 0.389, 18.032], [5.072, 3.306, 19.551], [5.112, 2.138, 23.28], [5.116, 7.384, 23.286], [10.364, 6.236, 23.712], [10.365, 4.798, 22.184], [7.699, 7.683, 17.847], [1.615, 7.383, 23.291], [2.536, 2.341, 16.068], [6.866, 8.68, 23.66], [3.412, 9.47, 19.952], [5.114, 8.637, 21.704], [6.861, 0.992, 23.709], [1.518, 8.634, 19.589], [4.424, 8.247, 15.219], [7.364, 10.277, 13.516], [9.895, 6.415, 14.196], [7.111, 10.491, 15.437], [1.283, 3.803, 12.266], [3.034, 5.491, 16.052], [8.582, 5.114, 18.199], [9.16, 1.589, 15.196], [2.818, 7.09, 14.236], [6.429, 8.083, 15.835], [3.432, 3.871, 11.55], [6.839, 7.348, 20.142], [0.358, 2.196, 11.92], [0.23, 9.766, 14.597], [7.914, 2.375, 16.554], [3.483, 0.805, 17.479], [1.198, 10.371, 12.865], [1.445, 4.808, 13.913]]}, "run_times": ["melt and quench of 2 cells with the learned potential PET-MAD, 64 runs (162 atoms): 2,331 to 4,431 s each on 4 vCPUs (AMD EPYC, Intel Xeon).", "r²SCAN relaxation, 128 runs (162 atoms): 132 to 919 s each on 16 vCPUs (AMD EPYC, Intel Xeon).", "HSE06 single point, 4 runs (162 atoms): 407 to 680 s each on 16 vCPUs (AMD EPYC, Intel Xeon)."]}